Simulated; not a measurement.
{"formula": "LaRhO3", "space_group": "Pnma", "property": "relaxed structure and ground state", "method": {"name": "r²SCAN", "program": "VASP 6.6.1", "in_general": "The crystal is relaxed with density functional theory in VASP, a plane-wave PAW code, using r²SCAN, a meta-GGA functional, with spin. DFT starts from a learned potential's guess (PET-MAD or PET-OMat) where that lies near the starting structure, and from the starting structure too where the guess goes far. A few collinear magnetic orders are tried wherever a moment survives, and the relaxation keeps the starting symmetry unless such an order lowers it. All this is at 0 K, for perfectly ordered crystals, without zero-point energy, spin–orbit coupling, a Hubbard U or long-range dispersion forces. VASP gives the energies, forces and stresses, and our own optimiser moves the atoms and the cell, with the stress corrected for the finite cutoff."}, "structure": {"cell": {"a": 5.749, "b": 7.902, "c": 5.517}, "sites": [["La", "4c", 0.0615, 0.25, 0.4844], ["Rh", "4a", 0, 0, 0], ["O", "4c", 0.4757, 0.25, 0.5971], ["O", "8d", 0.2005, 0.5496, 0.6953]], "relaxed_in": "r²SCAN", "starting_structure": "a measured one from the Crystallography Open Database", "before_relaxation": {"space_group": "Pnma", "cell": {"a": 5.7, "b": 7.897, "c": 5.524}, "sites": [["La", "4c", 0.057, 0.25, 0.486], ["Rh", "4a", 0, 0, 0], ["O", "4c", 0.4796, 0.25, 0.5918], ["O", "8d", 0.2022, 0.5475, 0.697]]}}, "values": {"volume_Å3_per_atom": 12.53, "density_g_per_cm3": 7.68, "formation_energy_eV_per_atom": -2.402, "cohesive_energy_eV_per_atom": 5.96, "band_gap_eV": 0.84, "least_direct_gap_eV": 0.84, "magnetic_order": "none"}, "measured": ["Measured at 294 K: a = 5.700 Å, b = 7.897 Å and c = 5.524 Å (Macquart et al., Crystal Growth & Design, 2006; COD 4511446). The relaxed volume is 0.8% larger. In the measured cell, the relaxed fractional coordinates put every atom within 0.04 Å of its measured place."], "notes_on_the_results": {"notes": ["Relaxed LaRhO₃: space group Pnma, 20 atoms in the primitive cell, 12.53 Å³ per atom, 7.68 g/cm³", "Neighbours: La has 8 O at 2.36 to 2.76 Å [1 more O at 3.25 Å]. Rh has 6 O (2 at 2.05, 2 at 2.07 and 2 at 2.08 Å) [RhO₆ octahedron]. O1 has 2 Rh at 2.05 Å (149° apart) and 2 La at 2.36 and 2.46 Å. O2 has 2 Rh at 2.07 and 2.08 Å (148° apart) and 3 La (1 at 2.40, 1 at 2.63 and 1 at 2.76 Å). The shortest La–Rh distance is 3.20 Å, La–La 3.87 Å and Rh–Rh 3.95 Å.", "Formation energy: −2.402 eV per atom, from double hcp La (space group P6_3/mmc), fcc Rh (space group Fm-3m) and O₂ molecules.", "Magnetism: no moments survive from a start with parallel spins.", "Band gap (r²SCAN): 0.84 eV, direct, at Γ."]}, "run_times": {"this_calculation": ["VASP, r²SCAN single point (20 atoms, 24 k-points, spin-polarised, light settings): 12 min on 4 vCPUs (Intel Xeon).", "VASP, r²SCAN single point, 2 runs (20 atoms): 6.8 min (128 k-points) and 18 min (90 k-points) on 16 vCPUs.", "The learned potential PET-OMat, finite-difference Hessian to precondition DFT's relaxation (20 atoms): 10 s on 4 vCPUs (AMD EPYC).", "VASP, r²SCAN relaxation (20 atoms, 36 k-points, 3 steps): 7.1 min on 16 vCPUs (Intel Xeon).", "VASP, r²SCAN single point with band energies (20 atoms, 90 k-points, bands at 121 k-points): 40 min on 16 vCPUs (Intel Xeon).", "Together these used 20 vCPU-hours."]}}